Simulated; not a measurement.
{"formula": "BaSr7Cu2Co6O24", "space_group": "Amm2", "property": "relaxed structure and formation energy", "method": {"name": "r²SCAN+U (U = 2.3 eV on Co)", "program": "dft", "known_error": "On oxides and halides with a U in our tests, it missed measured formation enthalpies by 0.03 eV per atom and volumes by 1% on average. Its competing phases and elements may have used any of our builds. Put on one zero, their energies agreed within 0.13 meV per atom in nine of ten, but about one magnetic run in fifty ended in another state."}, "notes": ["A learned potential took the relaxation's first steps, and DFT finished it. No distortion of lower symmetry was looked for, except any that an order of spins or orbitals brings, so the crystal may be unstable against one.", "The hull is built from a list of measured and predicted phases of these elements, in the same method. Most of those were relaxed by a learned potential and then loosely by DFT, which in a few left the potential's cell as it was.", "The energies of the metals with a U, and of O₂, F₂ and Cl₂, each have a shift that is fitted to measured formation enthalpies.", "The states at the Fermi level are averaged over about 0.1 eV.", "A label such as Sr1 counts that element's sites, in the structure's order.", "r²SCAN binds monovalent Cu in oxides too weakly against divalent Cu and the metal, by about 0.1 eV for each Cu atom in our test against measurement. So it makes Cu₂O unstable against CuO and Cu, though the real one is stable.", "r²SCAN+U can choose the wrong magnetic order, or give one to a crystal that really has none."], "caution": "Some of these results are doubtful; see the notes after them.", "values": {"formation_energy_eV_per_atom": -1.799, "energy_above_hull_meV_per_atom": 98, "band_gap_eV": 0.0, "states_at_fermi_level_per_eV_per_atom": 0.35, "unenhanced_sommerfeld_coefficient_mJ_per_K2_per_mol_of_atoms": 0.83, "density_g_per_cm3": 5.89, "volume_Å3_per_atom": 11.38, "magnetic_order": "ferromagnetic", "kind_of_order_is_decided_in_this_method": true, "net_moment_μB_per_formula_unit": 16.74, "dimensions_of_bonding": 3, "is_polar": true, "nearest_neighbours_Å": {"Co–O": 1.83, "Cu–O": 1.94, "Sr–O": 2.6, "Ba–O": 2.76}, "neighbours": {"Ba": "12 O at 2.76 to 2.79 Å [BaO₁₂ cuboctahedron]", "Sr1, Sr2, Sr3, Sr4 and Sr5": "12 O at 2.60 to 2.76 Å [SrO₁₂ cuboctahedron]", "Cu": "6 O at 1.94 to 1.99 Å [CuO₆ octahedron]", "Co1 and Co2": "6 O at 1.83 to 1.97 Å [CoO₆ octahedron]", "O1": "2 Cu at 1.95 Å (177° apart), 3 Sr (1 at 2.64 and 2 at 2.72 Å) and 1 Ba at 2.76 Å", "O2, O5 and O9": "2 Co at 1.87 to 1.97 Å (175 to 178° apart), 3 Sr at 2.60 to 2.75 Å and 1 Ba at 2.76 to 2.79 Å", "O3": "2 Cu at 1.94 Å (179° apart) and 4 Sr (1 at 2.69, 2 at 2.72 and 1 at 2.73 Å)", "O4, O6 and O7": "2 Co at 1.86 to 1.95 Å (177 to 178° apart) and 4 Sr at 2.65 to 2.76 Å", "O8": "1 Co at 1.83 Å, 1 Cu at 1.98 Å (Co–O–Cu 180°) and 4 Sr (1 at 2.72, 1 at 2.73 and 2 at 2.74 Å)", "O10": "1 Co at 1.84 Å, 1 Cu at 1.99 Å (Co–O–Cu 178°), 3 Sr (1 at 2.69, 1 at 2.73 and 1 at 2.74 Å) and 1 Ba at 2.78 Å"}, "shortest_distances_of_other_pairs_Å": {"Sr–Co": 3.31, "Sr–Cu": 3.32, "Ba–Cu": 3.34, "Ba–Co": 3.34, "Co–Co": 3.81, "Cu–Co": 3.81, "Sr–Sr": 3.81, "Ba–Sr": 3.81, "Cu–Cu": 3.88}, "lowest_mixture_of_other_formulas": [{"formula": "Sr6Co5O15", "space_group": "R3", "share_of_atoms": 0.295, "formation_energy_eV_per_atom": -2.112, "structure_is_from": "the Materials Project"}, {"formula": "SrCo3O6", "space_group": "C2", "share_of_atoms": 0.227, "formation_energy_eV_per_atom": -1.619, "structure_is_by_analogy": true}, {"formula": "SrO2", "space_group": "C2/c", "share_of_atoms": 0.177, "formation_energy_eV_per_atom": -2.196, "structure_is_from": "OQMD"}, {"formula": "SrCu2O4", "space_group": "I4_1/a", "share_of_atoms": 0.175, "formation_energy_eV_per_atom": -1.552, "structure_is_by_analogy": true}, {"formula": "BaCoO3", "space_group": "P6_3/mmc", "share_of_atoms": 0.125, "formation_energy_eV_per_atom": -1.956, "structure_is_from": "the Materials Project"}], "energy_above_that_mixture_meV_per_atom": 98}, "structure": {"cell": {"a": 7.788, "b": 10.829, "c": 10.796}, "sites": [["Ba", "2a", 0, 0, -0.0006], ["Sr", "2a", 0, 0, 0.4999], ["Sr", "2b", 0.5, 0, -0.0014], ["Sr", "2b", 0.5, 0, 0.5001], ["Sr", "4d", 0, 0.2512, 0.2497], ["Sr", "4e", 0.5, 0.2511, 0.2494], ["Cu", "4c", 0.2509, 0, 0.2501], ["Co", "4c", 0.2512, 0, 0.7487], ["Co", "8f", 0.251, 0.2487, 0.4995], ["O", "2a", 0, 0, 0.2554], ["O", "2a", 0, 0, 0.7409], ["O", "2b", 0.5, 0, 0.2511], ["O", "2b", 0.5, 0, 0.7532], ["O", "4d", 0, 0.2438, 0.5031], ["O", "4e", 0.5, 0.2508, 0.4963], ["O", "8f", 0.2559, 0.1215, 0.6273], ["O", "8f", 0.2505, 0.129, 0.3796], ["O", "8f", 0.2502, 0.1242, 0.8687], ["O", "8f", 0.2549, 0.132, 0.1212]], "relaxed_in": "r²SCAN+U (U = 2.3 eV on Co)", "before_relaxation": {"source": "a calculated one from the Materials Project", "space_group": "Amm2", "cell": {"a": 7.793, "b": 10.988, "c": 10.967}, "sites": [["Ba", "2a", 0, 0, 0], ["Sr", "2a", 0, 0, 0.4988], ["Sr", "2b", 0.5, 0, 0.0002], ["Sr", "2b", 0.5, 0, 0.4986], ["Sr", "4d", 0, 0.2494, 0.2498], ["Sr", "4e", 0.5, 0.2492, 0.2496], ["Cu", "4c", 0.2508, 0, 0.2498], ["Co", "4c", 0.2516, 0, 0.7485], ["Co", "8f", 0.2512, 0.2487, 0.4995], ["O", "2a", 0, 0, 0.2567], ["O", "2a", 0, 0, 0.746], ["O", "2b", 0.5, 0, 0.2508], ["O", "2b", 0.5, 0, 0.748], ["O", "4d", 0, 0.2452, 0.5002], ["O", "4e", 0.5, 0.2488, 0.4993], ["O", "8f", 0.2512, 0.1227, 0.6256], ["O", "8f", 0.2509, 0.1285, 0.3787], ["O", "8f", 0.2543, 0.1255, 0.8706], ["O", "8f", 0.255, 0.1319, 0.1226]]}}, "notes_on_the_results": {"notes": ["Through its 12 O, Ba shares faces with 6 Sr, 2 Cu and 6 Co, and corners with 12 Sr. Through their 12 O, Sr1 and Sr5 each share faces with 6 Sr, 2 Cu and 6 Co, and corners with 4 Ba and 8 Sr. Through their 12 O, Sr2 and Sr4 each share faces with 2 Ba, 4 Sr, 2 Cu and 6 Co, and corners with 12 Sr. Through its 12 O, Sr3 shares faces with 6 Sr, 2 Cu and 6 Co, and corners with 12 Sr. Through its 6 O, Cu shares faces with 1 Ba and 7 Sr, and corners with 2 Cu (Cu–O–Cu 177 to 179°) and 4 Co. Through its 6 O, Co1 shares faces with 1 Ba and 7 Sr, and corners with 6 Co (Co–O–Co 175 to 178°). Through its 6 O, Co2 shares faces with 1 Ba and 7 Sr, and corners with 2 Cu and 4 Co (Co–O–Co 176 to 178°).", "The formation energy is relative to bcc Ba, fcc Sr (ferromagnetic in r²SCAN, unlike the real metal; the moments lower that metal by about 8 meV per Sr atom), fcc Cu, Co's fitted energy and O₂'s fitted energy.", "The SrO₂ in the mixture lies 9 meV per atom below a measured form, which is in space group I4/mmm (COD 1010114).", "No other structure of this formula was found to lie lower.", "Occupations of the d shells' natural orbitals, out of 1 for each spin, with U = 2.3 eV on Co: Co1, majority 1.00 × 3, 0.84, 0.81 and minority 1.00, 0.39, 0.38, 0.28, 0.25; Co2, majority 1.00 × 3, 0.88, 0.83 and minority 0.99, 0.46, 0.27, 0.26, 0.25.", "The electrons with a U may settle in several states, and this is the lowest that a search found in this cell.", "The crystal comes out as a metal with its U, which suits insulators: a U favours moments, and an order of charges or orbitals that would open a gap can be missed."]}, "run_times": {"relaxation_and_ground_state": ["The learned potential PET-OMat, first guess at the structure, which DFT may not use (40 atoms): 11 s on 4 vCPUs (AMD EPYC).", "r²SCAN+U single point, 51 runs: from 19 s (40 atoms, 48 k-points, light settings) to 6.2 min (80 atoms, 120 k-points, spin-polarised) on 16 vCPUs, summing to 55 min.", "r²SCAN+U single point, 6 runs (40 atoms, 16 k-points, spin-polarised, light settings): 36 to 70 s each on 4 vCPUs (AMD EPYC), summing to 4.8 min.", "r²SCAN+U search for the lowest filling of the orbitals, 2 runs (40 atoms, 8 k-points, spin-polarised, light settings): 7.0 to 8.2 min each on 16 vCPUs (AMD EPYC).", "r²SCAN+U search for the lowest filling of the orbitals (40 atoms, 8 k-points, spin-polarised, light settings): 86 s on 4 vCPUs (AMD EPYC).", "r²SCAN+U relaxation, 6 runs (spin-polarised): from 2.3 min (40 atoms, 96 k-points, 6 steps) to 6.6 min (40 atoms, 96 k-points, 12 steps) on 16 vCPUs, summing to 26 min.", "r²SCAN+U single point, 2 runs (80 atoms, 30 k-points, spin-polarised, light settings): 3.3 to 3.4 min each on 16 vCPUs (AMD EPYC).", "r²SCAN+U single point with band energies (40 atoms, 200 k-points, bands at 88 k-points, spin-polarised): 3.3 min on 16 vCPUs (AMD EPYC).", "Together these used 29 vCPU-hours."]}}